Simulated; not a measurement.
{"material": "amorphous Ga₀.₆Si₀.₄O₁.₂₄N₀.₃₁ on 4H-SiC", "family": "amorphous insulators on GaN and silicon carbide", "design": {"channel": "4H-SiC", "host": "Ga", "guest": "Si", "share": 0.4, "nitrogen": 0.2}, "what": "one periodic stack of amorphous Ga₀.₆Si₀.₄O₁.₂₄N₀.₃₁ and 4H-SiC(0001), with two interfaces", "formula": "Ga27C120H24N15O66Si138", "method": "Quenched from the melt with the learned potential PET-MAD, and partly relaxed in r²SCAN with the channel's inner planes held. The barriers use this stack's line-up, HSE06 edges for the channel, and dielectric-dependent PBE0 edges for the vibrating glass. The channel is two mirrored halves, whose backs are capped with hydrogen and face each other across a gap.", "check_against_measurements": {"summary": "Barriers for holes were compared with 18 photoemission values from three groups, mostly of simple oxides on GaN. A change of insulator within one group's values was 0.63 eV off, against 1.03 eV for predicting no change, but among the metal oxides alone it was hardly better than predicting no change. Barriers for electrons failed the same check (1.6 eV off, no better than no change), and oxynitrides, the interface's own dipole and the other properties are unchecked.", "properties": {"barrier for holes": {"bar": "missed, with an error in a change of 0.63 eV, where 0.5 was allowed and predicting no change gives 1.03", "least_change_taken_as_resolved": "0.65 eV"}}, "failed": {"barrier for electrons": "an error in a change of 1.63 eV, against a bar of 0.50 and 1.60 for predicting no change"}}, "known_limit": "Against 12 measured cases on GaN and SiC, ten of this method's conduction edges were within about 0.8 eV, as often high as low. MgO's was about 3 eV too low, and that of an oxide of Al and Ti 1.5 eV too high. So a change in the barrier for electrons between insulators was no better than predicting none.", "caveats": ["By our own rule, a cell is partly crystallised if its cations' strongest Bragg peak is over half a perfect crystal's. Glassy ones have 0.15 to 0.4 of it, and some lie between.", "The hybrid's gaps of these glasses can miss those of real films by about 2 eV either way. Silica's is 9.9 eV against a measured 8.9 (Afanas'ev and Stesmans, 2000), and MgO's barriers on GaN are 2.3 eV for holes and 0.1 for electrons, against a measured 1.2 and 2.8 (Supardan and colleagues, 2019)."], "quench_ps": 13.8, "partly_crystallised": false, "strongest_bragg_peak_of_the_cations": 0.183, "barriers_ev": {"electrons": 0.248, "holes": 1.751}, "r2scan_gap_at_one_k_point_ev": 2.584, "largest_force_left_ev_angstrom": 0.357, "structure_from_learned_potential": {"lattice_angstrom": [[9.228, 5.328, 0.0], [-9.228, 5.328, 0.0], [0.0, 0.0, 47.262]], "sites_fractional": [["Si", 0.0044, 0.5037, 0.5788], ["Si", 0.1716, 0.8381, 0.5777], ["Si", 0.9953, 0.9969, 0.58], ["Si", 0.1648, 0.3333, 0.5798], ["Si", 0.3345, 0.6714, 0.5823], ["Si", 0.3329, 0.1692, 0.5795], ["Si", 0.5008, 0.5011, 0.5809], ["Si", 0.6687, 0.8374, 0.58], ["Si", 0.4975, 0.9999, 0.5786], ["Si", 0.6676, 0.3305, 0.5805], ["Si", 0.8356, 0.6647, 0.5814], ["Si", 0.8334, 0.168, 0.5788], ["C", 0.1706, 0.6702, 0.5661], ["C", 0.3347, 0.0037, 0.5653], ["C", 0.1632, 0.1654, 0.5669], ["C", 0.3338, 0.5026, 0.568], ["C", 0.4998, 0.8329, 0.567], ["C", 0.5014, 0.3357, 0.567], ["C", 0.67, 0.6684, 0.5682], ["C", 0.8339, 0.0013, 0.566], ["C", 0.6657, 0.1651, 0.566], ["C", 0.8343, 0.5006, 0.5672], ["C", 0.9992, 0.8318, 0.5671], ["C", 0.0, 0.335, 0.5661], ["Si", 0.168, 0.6673, 0.5264], ["Si", 0.3338, 0.0008, 0.5259], ["Si", 0.1657, 0.1664, 0.5268], ["Si", 0.3335, 0.5007, 0.5273], ["Si", 0.4995, 0.8327, 0.5268], ["Si", 0.5002, 0.3339, 0.527], ["Si", 0.6675, 0.6667, 0.5272], ["Si", 0.8334, 0.0002, 0.5264], ["Si", 0.6662, 0.1664, 0.5264], ["Si", 0.8332, 0.5004, 0.5269], ["Si", 0.9992, 0.8326, 0.5266], ["Si", 1.0, 0.3336, 0.5264], ["C", 0.1667, 0.5, 0.5134], ["C", 0.3333, 0.8333, 0.5134], ["C", 0.1667, 1.0, 0.5134], ["C", 0.3333, 0.3333, 0.5134], ["C", 0.5, 0.6667, 0.5134], ["C", 0.5, 0.1667, 0.5134], ["C", 0.6667, 0.5, 0.5134], ["C", 0.8333, 0.8333, 0.5134], ["C", 0.6667, 1.0, 0.5134], ["C", 0.8333, 0.3333, 0.5134], ["C", 0.0, 0.6667, 0.5134], ["C", 0.0, 0.1667, 0.5134], ["Si", 0.1667, 0.5, 0.4733], ["Si", 0.3333, 0.8333, 0.4733], ["Si", 0.1667, 1.0, 0.4733], ["Si", 0.3333, 0.3333, 0.4733], ["Si", 0.5, 0.6667, 0.4733], ["Si", 0.5, 0.1667, 0.4733], ["Si", 0.6667, 0.5, 0.4733], ["Si", 0.8333, 0.8333, 0.4733], ["Si", 0.6667, 1.0, 0.4733], ["Si", 0.8333, 0.3333, 0.4733], ["Si", 0.0, 0.6667, 0.4733], ["Si", 0.0, 0.1667, 0.4733], ["C", 0.1667, 0.6667, 0.4599], ["C", 0.3333, 0.0, 0.4599], ["C", 0.1667, 0.1667, 0.4599], ["C", 0.3333, 0.5, 0.4599], ["C", 0.5, 0.8333, 0.4599], ["C", 0.5, 0.3333, 0.4599], ["C", 0.6667, 0.6667, 0.4599], ["C", 0.8333, 0.0, 0.4599], ["C", 0.6667, 0.1667, 0.4599], ["C", 0.8333, 0.5, 0.4599], ["C", 0.0, 0.8333, 0.4599], ["C", 0.0, 0.3333, 0.4599], ["Si", 0.1667, 0.6667, 0.42], ["Si", 0.3333, 0.0, 0.42], ["Si", 0.1667, 0.1667, 0.42], ["Si", 0.3333, 0.5, 0.42], ["Si", 0.5, 0.8333, 0.42], ["Si", 0.5, 0.3333, 0.42], ["Si", 0.6667, 0.6667, 0.42], ["Si", 0.8333, 0.0, 0.42], ["Si", 0.6667, 0.1667, 0.42], ["Si", 0.8333, 0.5, 0.42], ["Si", 0.0, 0.8333, 0.42], ["Si", 0.0, 0.3333, 0.42], ["C", 1.0, 0.5, 0.4068], ["C", 0.1667, 0.8333, 0.4068], ["C", 0.0, 0.0, 0.4068], ["C", 0.1667, 0.3333, 0.4068], ["C", 0.3333, 0.6667, 0.4068], ["C", 0.3333, 0.1667, 0.4068], ["C", 0.5, 0.5, 0.4068], ["C", 0.6667, 0.8333, 0.4068], ["C", 0.5, 1.0, 0.4068], ["C", 0.6667, 0.3333, 0.4068], ["C", 0.8333, 0.6667, 0.4068], ["C", 0.8333, 0.1667, 0.4068], ["Si", 1.0, 0.5, 0.3667], ["Si", 0.1667, 0.8333, 0.3667], ["Si", 0.0, 0.0, 0.3667], ["Si", 0.1667, 0.3333, 0.3667], ["Si", 0.3333, 0.6667, 0.3667], ["Si", 0.3333, 0.1667, 0.3667], ["Si", 0.5, 0.5, 0.3667], ["Si", 0.6667, 0.8333, 0.3667], ["Si", 0.5, 1.0, 0.3667], ["Si", 0.6667, 0.3333, 0.3667], ["Si", 0.8333, 0.6667, 0.3667], ["Si", 0.8333, 0.1667, 0.3667], ["C", 0.1667, 0.6667, 0.3534], ["C", 0.3333, 0.0, 0.3534], ["C", 0.1667, 0.1667, 0.3534], ["C", 0.3333, 0.5, 0.3534], ["C", 0.5, 0.8333, 0.3534], ["C", 0.5, 0.3333, 0.3534], ["C", 0.6667, 0.6667, 0.3534], ["C", 0.8333, 0.0, 0.3534], ["C", 0.6667, 0.1667, 0.3534], ["C", 0.8333, 0.5, 0.3534], ["C", 0.0, 0.8333, 0.3534], ["C", 0.0, 0.3333, 0.3534], ["H", 0.1667, 0.6667, 0.3308], ["H", 0.3333, 0.0, 0.3308], ["H", 0.1667, 0.1667, 0.3308], ["H", 0.3333, 0.5, 0.3308], ["H", 0.5, 0.8333, 0.3308], ["H", 0.5, 0.3333, 0.3308], ["H", 0.6667, 0.6667, 0.3308], ["H", 0.8333, 0.0, 0.3308], ["H", 0.6667, 0.1667, 0.3308], ["H", 0.8333, 0.5, 0.3308], ["H", 0.0, 0.8333, 0.3308], ["H", 0.0, 0.3333, 0.3308], ["Si", 0.9994, 0.499, 0.0003], ["Si", 0.1658, 0.8345, 0.9986], ["Si", 0.9952, 0.9988, 0.9998], ["Si", 0.1704, 0.3368, 0.0006], ["Si", 0.3336, 0.6664, 0.9999], ["Si", 0.338, 0.1719, 0.0007], ["Si", 0.4988, 0.5019, 0.0004], ["Si", 0.6645, 0.8434, 0.0007], ["Si", 0.4992, 0.0108, 0.9973], ["Si", 0.6683, 0.3386, 0.0026], ["Si", 0.8362, 0.6713, 0.9982], ["Si", 0.8349, 0.1709, 0.0014], ["C", 0.167, 0.6681, 0.0124], ["C", 0.3325, 0.0016, 0.0124], ["C", 0.1657, 0.1658, 0.0124], ["C", 0.3351, 0.5026, 0.0145], ["C", 0.4969, 0.84, 0.0119], ["C", 0.5008, 0.3386, 0.0147], ["C", 0.6677, 0.6725, 0.0113], ["C", 0.8328, 0.0019, 0.0145], ["C", 0.6659, 0.1689, 0.0138], ["C", 0.8363, 0.5067, 0.0135], ["C", 0.9999, 0.8347, 0.0125], ["C", 0.0023, 0.3354, 0.0139], ["Si", 0.1668, 0.6669, 0.0528], ["Si", 0.3336, 1.0, 0.0528], ["Si", 0.1662, 0.1661, 0.0529], ["Si", 0.3335, 0.5002, 0.0537], ["Si", 0.4994, 0.8352, 0.0528], ["Si", 0.4997, 0.3343, 0.0539], ["Si", 0.6672, 0.6679, 0.0527], ["Si", 0.8333, 0.0001, 0.0537], ["Si", 0.6659, 0.1662, 0.0534], ["Si", 0.8343, 0.5019, 0.0534], ["Si", 0.9998, 0.8333, 0.0528], ["Si", 0.0005, 0.3338, 0.0535], ["C", 0.1667, 0.5, 0.0665], ["C", 0.3333, 0.8333, 0.0665], ["C", 0.1667, 1.0, 0.0665], ["C", 0.3333, 0.3333, 0.0665], ["C", 0.5, 0.6667, 0.0665], ["C", 0.5, 0.1667, 0.0665], ["C", 0.6667, 0.5, 0.0665], ["C", 0.8333, 0.8333, 0.0665], ["C", 0.6667, 1.0, 0.0665], ["C", 0.8333, 0.3333, 0.0665], ["C", 0.0, 0.6667, 0.0665], ["C", 0.0, 0.1667, 0.0665], ["Si", 0.1667, 0.5, 0.1065], ["Si", 0.3333, 0.8333, 0.1065], ["Si", 0.1667, 1.0, 0.1065], ["Si", 0.3333, 0.3333, 0.1065], ["Si", 0.5, 0.6667, 0.1065], ["Si", 0.5, 0.1667, 0.1065], ["Si", 0.6667, 0.5, 0.1065], ["Si", 0.8333, 0.8333, 0.1065], ["Si", 0.6667, 1.0, 0.1065], ["Si", 0.8333, 0.3333, 0.1065], ["Si", 0.0, 0.6667, 0.1065], ["Si", 0.0, 0.1667, 0.1065], ["C", 0.1667, 0.6667, 0.1199], ["C", 0.3333, 0.0, 0.1199], ["C", 0.1667, 0.1667, 0.1199], ["C", 0.3333, 0.5, 0.1199], ["C", 0.5, 0.8333, 0.1199], ["C", 0.5, 0.3333, 0.1199], ["C", 0.6667, 0.6667, 0.1199], ["C", 0.8333, 0.0, 0.1199], ["C", 0.6667, 0.1667, 0.1199], ["C", 0.8333, 0.5, 0.1199], ["C", 0.0, 0.8333, 0.1199], ["C", 0.0, 0.3333, 0.1199], ["Si", 0.1667, 0.6667, 0.1598], ["Si", 0.3333, 0.0, 0.1598], ["Si", 0.1667, 0.1667, 0.1598], ["Si", 0.3333, 0.5, 0.1598], ["Si", 0.5, 0.8333, 0.1598], ["Si", 0.5, 0.3333, 0.1598], ["Si", 0.6667, 0.6667, 0.1598], ["Si", 0.8333, 0.0, 0.1598], ["Si", 0.6667, 0.1667, 0.1598], ["Si", 0.8333, 0.5, 0.1598], ["Si", 0.0, 0.8333, 0.1598], ["Si", 0.0, 0.3333, 0.1598], ["C", 1.0, 0.5, 0.173], ["C", 0.1667, 0.8333, 0.173], ["C", 0.0, 0.0, 0.173], ["C", 0.1667, 0.3333, 0.173], ["C", 0.3333, 0.6667, 0.173], ["C", 0.3333, 0.1667, 0.173], ["C", 0.5, 0.5, 0.173], ["C", 0.6667, 0.8333, 0.173], ["C", 0.5, 1.0, 0.173], ["C", 0.6667, 0.3333, 0.173], ["C", 0.8333, 0.6667, 0.173], ["C", 0.8333, 0.1667, 0.173], ["Si", 1.0, 0.5, 0.2131], ["Si", 0.1667, 0.8333, 0.2131], ["Si", 0.0, 0.0, 0.2131], ["Si", 0.1667, 0.3333, 0.2131], ["Si", 0.3333, 0.6667, 0.2131], ["Si", 0.3333, 0.1667, 0.2131], ["Si", 0.5, 0.5, 0.2131], ["Si", 0.6667, 0.8333, 0.2131], ["Si", 0.5, 1.0, 0.2131], ["Si", 0.6667, 0.3333, 0.2131], ["Si", 0.8333, 0.6667, 0.2131], ["Si", 0.8333, 0.1667, 0.2131], ["C", 0.1667, 0.6667, 0.2264], ["C", 0.3333, 0.0, 0.2264], ["C", 0.1667, 0.1667, 0.2264], ["C", 0.3333, 0.5, 0.2264], ["C", 0.5, 0.8333, 0.2264], ["C", 0.5, 0.3333, 0.2264], ["C", 0.6667, 0.6667, 0.2264], ["C", 0.8333, 0.0, 0.2264], ["C", 0.6667, 0.1667, 0.2264], ["C", 0.8333, 0.5, 0.2264], ["C", 0.0, 0.8333, 0.2264], ["C", 0.0, 0.3333, 0.2264], ["H", 0.1667, 0.6667, 0.2491], ["H", 0.3333, 0.0, 0.2491], ["H", 0.1667, 0.1667, 0.2491], ["H", 0.3333, 0.5, 0.2491], ["H", 0.5, 0.8333, 0.2491], ["H", 0.5, 0.3333, 0.2491], ["H", 0.6667, 0.6667, 0.2491], ["H", 0.8333, 0.0, 0.2491], ["H", 0.6667, 0.1667, 0.2491], ["H", 0.8333, 0.5, 0.2491], ["H", 0.0, 0.8333, 0.2491], ["H", 0.0, 0.3333, 0.2491], ["O", 0.3502, 0.516, 0.918], ["O", 0.9992, 0.0872, 0.7579], ["Ga", 0.0146, 0.2065, 0.9467], ["O", 0.8581, 0.1429, 0.7165], ["Ga", 0.9692, 0.2866, 0.7989], ["N", 0.8357, 0.6781, 0.9597], ["N", 0.0325, 0.1625, 0.6613], ["Ga", 0.3006, 0.3235, 0.7989], ["O", 0.989, 0.4887, 0.9661], ["N", 0.9851, 0.3255, 0.7609], ["Si", 0.6149, 0.2806, 0.7375], ["N", 0.6772, 0.0137, 0.6586], ["O", 0.9901, 0.1669, 0.8583], ["Ga", 0.3209, 0.0298, 0.6365], ["Si", 0.0648, 0.9862, 0.7468], ["Ga", 0.5236, 0.8072, 0.6397], ["O", 0.1274, 0.4628, 0.6576], ["O", 0.7154, 0.7598, 0.9132], ["O", 0.3522, 0.4003, 0.7649], ["Ga", 0.1218, 0.7945, 0.8733], ["O", 0.9671, 0.9674, 0.615], ["Ga", 0.8049, 0.5816, 0.8523], ["O", 0.509, 0.035, 0.8822], ["O", 0.7772, 0.3924, 0.7463], ["O", 0.8582, 0.4977, 0.92], ["N", 0.5177, 0.0381, 0.959], ["O", 0.0289, 0.1058, 0.9149], ["Ga", 0.5205, 0.4394, 0.8536], ["O", 0.4358, 0.8821, 0.8348], ["O", 0.6081, 0.1834, 0.7095], ["O", 0.9737, 0.989, 0.9648], ["O", 0.3688, 0.1844, 0.9669], ["O", 0.3106, 0.1949, 0.6972], ["O", 0.1543, 0.3317, 0.6139], ["Ga", 0.3208, 0.2948, 0.7323], ["O", 0.1769, 0.6847, 0.8151], ["O", 0.5225, 0.1764, 0.7636], ["N", 0.0607, 0.8753, 0.9014], ["O", 0.4821, 0.1275, 0.6594], ["O", 0.129, 0.6104, 0.9205], ["Si", 0.1539, 0.3249, 0.6483], ["O", 0.0354, 0.9558, 0.7138], ["Ga", 0.6417, 0.1489, 0.6346], ["Ga", 0.7506, 0.4711, 0.6408], ["O", 0.3248, 0.1671, 0.6135], ["O", 0.8526, 0.6624, 0.6188], ["O", 0.4846, 0.5007, 0.965], ["Ga", 0.1209, 0.0852, 0.6849], ["N", 0.8091, 0.256, 0.8737], ["Si", 0.6655, 0.7689, 0.8814], ["N", 0.186, 0.346, 0.9646], ["Ga", 0.8047, 0.8338, 0.946], ["O", 0.218, 0.1849, 0.8752], ["Ga", 0.0064, 0.5214, 0.6824], ["Ga", 0.4976, 0.2657, 0.6853], ["O", 0.7725, 0.9345, 0.8691], ["Ga", 0.7463, 0.2693, 0.8343], ["Si", 0.4831, 0.5086, 0.6495], ["Si", 0.3362, 0.4982, 0.9518], ["O", 0.146, 0.2778, 0.7191], ["O", 0.5278, 0.6664, 0.6615], ["Ga", 0.9844, 0.4297, 0.8624], ["O", 0.179, 0.8541, 0.6127], ["Ga", 0.0401, 0.7681, 0.935], ["O", 0.3452, 0.3911, 0.8397], ["Si", 0.4485, 0.8775, 0.8692], ["O", 0.1658, 0.8351, 0.9643], ["Ga", 0.7161, 0.4806, 0.9432], ["Si", 0.3625, 0.0981, 0.7783], ["Si", 0.4414, 0.1432, 0.941], ["Si", 0.2847, 0.8572, 0.82], ["Ga", 0.2627, 0.592, 0.8969], ["N", 0.3306, 0.685, 0.6197], ["O", 0.3203, 0.3861, 0.658], ["N", 0.6441, 0.3597, 0.8526], ["Si", 0.9525, 0.4567, 0.7485], ["O", 0.4844, 0.9977, 0.6137], ["O", 0.2481, 0.0896, 0.7529], ["O", 0.5694, 0.2756, 0.9207], ["N", 0.8345, 0.1631, 0.9657], ["Si", 0.163, 0.6029, 0.6354], ["O", 0.1497, 0.9608, 0.6589], ["Ga", 0.6304, 0.2359, 0.8862], ["O", 0.1093, 0.6816, 0.6584], ["O", 0.6652, 0.8724, 0.9649], ["Si", 0.6789, 0.0379, 0.9499], ["N", 0.9432, 0.4209, 0.8219], ["O", 0.7173, 0.0292, 0.9179], ["O", 0.1997, 0.9069, 0.8418], ["O", 0.5078, 0.7665, 0.8796], ["O", 0.6742, 0.8533, 0.6145], ["O", 0.0282, 0.5222, 0.613], ["O", 0.1236, 0.2719, 0.8166], ["O", 0.7835, 0.1379, 0.8144], ["Si", 0.9845, 0.468, 0.932], ["O", 0.5087, 0.5102, 0.6154], ["Ga", 0.8411, 0.0233, 0.8344], ["O", 0.9764, 0.5997, 0.8694], ["Ga", 0.8663, 0.1285, 0.8915], ["N", 0.6601, 0.6275, 0.8631], ["O", 0.666, 0.3422, 0.9689], ["O", 0.8295, 0.1633, 0.6134], ["O", 0.324, 0.9405, 0.7898], ["O", 0.5856, 0.4467, 0.6631], ["Ga", 0.9075, 0.8027, 0.7984], ["Ga", 0.7131, 0.1056, 0.6939], ["Ga", 0.0195, 0.8342, 0.6332], ["O", 0.3559, 0.1899, 0.8044], ["O", 0.8236, 0.4171, 0.6701], ["O", 0.531, 0.3591, 0.7237], ["O", 0.9837, 0.3259, 0.9201], ["O", 0.8306, 0.9079, 0.8072], ["N", 0.6797, 0.3209, 0.6158], ["N", 0.8932, 0.6494, 0.8172], ["Ga", 0.864, 0.0511, 0.6394], ["O", 0.3405, 0.6432, 0.9657], ["O", 0.0088, 0.8471, 0.7664], ["Si", 0.1553, 0.0677, 0.9025], ["O", 0.0073, 0.5815, 0.7721], ["Si", 0.1691, 0.2839, 0.8539], ["Si", 0.0053, 0.5887, 0.8062], ["Si", 0.9976, 0.2114, 0.7375], ["O", 0.034, 0.5219, 0.719], ["O", 0.1628, 0.4348, 0.8691], ["O", 0.2816, 0.7626, 0.8804], ["O", 0.3015, 0.0918, 0.9194]]}, "structure_after_r2scan": {"lattice_angstrom": [[9.228, 5.328, 0.0], [-9.228, 5.328, 0.0], [0.0, 0.0, 47.262]], "sites_fractional": [["Si", 0.0038, 0.5014, 0.5795], ["Si", 0.1699, 0.8346, 0.5778], ["Si", 0.9943, 0.9945, 0.5792], ["Si", 0.1625, 0.3283, 0.5798], ["Si", 0.3323, 0.6671, 0.5823], ["Si", 0.3316, 0.1653, 0.5798], ["Si", 0.4987, 0.497, 0.5809], ["Si", 0.6669, 0.8331, 0.5797], ["Si", 0.4959, 0.9972, 0.5788], ["Si", 0.6668, 0.3274, 0.5812], ["Si", 0.8336, 0.662, 0.5812], ["Si", 0.8312, 0.1646, 0.579], ["C", 0.169, 0.6673, 0.5662], ["C", 0.3332, 0.0004, 0.5653], ["C", 0.1629, 0.1626, 0.5667], ["C", 0.3317, 0.4985, 0.5681], ["C", 0.4983, 0.8303, 0.5671], ["C", 0.5005, 0.3325, 0.5673], ["C", 0.6676, 0.6645, 0.568], ["C", 0.8322, 0.9986, 0.5659], ["C", 0.6643, 0.1626, 0.5662], ["C", 0.8335, 0.4979, 0.5676], ["C", 0.9981, 0.8291, 0.5668], ["C", 0.9985, 0.3324, 0.5665], ["Si", 0.1677, 0.6667, 0.5265], ["Si", 0.3336, 0.0004, 0.5261], ["Si", 0.1658, 0.1659, 0.5267], ["Si", 0.333, 0.5, 0.5274], ["Si", 0.4992, 0.8323, 0.5269], ["Si", 0.5001, 0.3332, 0.5272], ["Si", 0.6672, 0.6659, 0.5272], ["Si", 0.8331, 1.0, 0.5263], ["Si", 0.666, 0.166, 0.5265], ["Si", 0.833, 0.4998, 0.5271], ["Si", 0.9991, 0.832, 0.5265], ["Si", 0.9996, 0.3332, 0.5266], ["C", 0.1667, 0.5, 0.5134], ["C", 0.3333, 0.8333, 0.5134], ["C", 0.1667, 1.0, 0.5134], ["C", 0.3333, 0.3333, 0.5134], ["C", 0.5, 0.6667, 0.5134], ["C", 0.5, 0.1667, 0.5134], ["C", 0.6667, 0.5, 0.5134], ["C", 0.8333, 0.8333, 0.5134], ["C", 0.6667, 1.0, 0.5134], ["C", 0.8333, 0.3333, 0.5134], ["C", 0.0, 0.6667, 0.5134], ["C", 0.0, 0.1667, 0.5134], ["Si", 0.1667, 0.5, 0.4733], ["Si", 0.3333, 0.8333, 0.4733], ["Si", 0.1667, 1.0, 0.4733], ["Si", 0.3333, 0.3333, 0.4733], ["Si", 0.5, 0.6667, 0.4733], ["Si", 0.5, 0.1667, 0.4733], ["Si", 0.6667, 0.5, 0.4733], ["Si", 0.8333, 0.8333, 0.4733], ["Si", 0.6667, 1.0, 0.4733], ["Si", 0.8333, 0.3333, 0.4733], ["Si", 0.0, 0.6667, 0.4733], ["Si", 0.0, 0.1667, 0.4733], ["C", 0.1667, 0.6667, 0.4599], ["C", 0.3333, 0.0, 0.4599], ["C", 0.1667, 0.1667, 0.4599], ["C", 0.3333, 0.5, 0.4599], ["C", 0.5, 0.8333, 0.4599], ["C", 0.5, 0.3333, 0.4599], ["C", 0.6667, 0.6667, 0.4599], ["C", 0.8333, 0.0, 0.4599], ["C", 0.6667, 0.1667, 0.4599], ["C", 0.8333, 0.5, 0.4599], ["C", 0.0, 0.8333, 0.4599], ["C", 0.0, 0.3333, 0.4599], ["Si", 0.1667, 0.6667, 0.42], ["Si", 0.3333, 0.0, 0.42], ["Si", 0.1667, 0.1667, 0.42], ["Si", 0.3333, 0.5, 0.42], ["Si", 0.5, 0.8333, 0.42], ["Si", 0.5, 0.3333, 0.42], ["Si", 0.6667, 0.6667, 0.42], ["Si", 0.8333, 0.0, 0.42], ["Si", 0.6667, 0.1667, 0.42], ["Si", 0.8333, 0.5, 0.42], ["Si", 0.0, 0.8333, 0.42], ["Si", 0.0, 0.3333, 0.42], ["C", 1.0, 0.5, 0.4068], ["C", 0.1667, 0.8333, 0.4068], ["C", 0.0, 0.0, 0.4068], ["C", 0.1667, 0.3333, 0.4068], ["C", 0.3333, 0.6667, 0.4068], ["C", 0.3333, 0.1667, 0.4068], ["C", 0.5, 0.5, 0.4068], ["C", 0.6667, 0.8333, 0.4068], ["C", 0.5, 1.0, 0.4068], ["C", 0.6667, 0.3333, 0.4068], ["C", 0.8333, 0.6667, 0.4068], ["C", 0.8333, 0.1667, 0.4068], ["Si", 1.0, 0.5, 0.3667], ["Si", 0.1667, 0.8333, 0.3667], ["Si", 0.0, 0.0, 0.3667], ["Si", 0.1667, 0.3333, 0.3667], ["Si", 0.3333, 0.6667, 0.3667], ["Si", 0.3333, 0.1667, 0.3667], ["Si", 0.5, 0.5, 0.3667], ["Si", 0.6667, 0.8333, 0.3667], ["Si", 0.5, 1.0, 0.3667], ["Si", 0.6667, 0.3333, 0.3667], ["Si", 0.8333, 0.6667, 0.3667], ["Si", 0.8333, 0.1667, 0.3667], ["C", 0.1667, 0.6667, 0.3534], ["C", 0.3333, 0.0, 0.3534], ["C", 0.1667, 0.1667, 0.3534], ["C", 0.3333, 0.5, 0.3534], ["C", 0.5, 0.8333, 0.3534], ["C", 0.5, 0.3333, 0.3534], ["C", 0.6667, 0.6667, 0.3534], ["C", 0.8333, 0.0, 0.3534], ["C", 0.6667, 0.1667, 0.3534], ["C", 0.8333, 0.5, 0.3534], ["C", 0.0, 0.8333, 0.3534], ["C", 0.0, 0.3333, 0.3534], ["H", 0.1667, 0.6667, 0.3308], ["H", 0.3333, 0.0, 0.3308], ["H", 0.1667, 0.1667, 0.3308], ["H", 0.3333, 0.5, 0.3308], ["H", 0.5, 0.8333, 0.3308], ["H", 0.5, 0.3333, 0.3308], ["H", 0.6667, 0.6667, 0.3308], ["H", 0.8333, 0.0, 0.3308], ["H", 0.6667, 0.1667, 0.3308], ["H", 0.8333, 0.5, 0.3308], ["H", 0.0, 0.8333, 0.3308], ["H", 0.0, 0.3333, 0.3308], ["Si", 0.999, 0.4988, 0.999], ["Si", 0.1686, 0.8382, 0.9999], ["Si", 0.9961, 0.998, 0.9999], ["Si", 0.1684, 0.3331, 0.0007], ["Si", 0.3316, 0.6626, 0.9994], ["Si", 0.3401, 0.1683, 0.0003], ["Si", 0.4983, 0.4996, 0.0011], ["Si", 0.6642, 0.8372, 0.0023], ["Si", 0.4997, 0.0038, 0.9977], ["Si", 0.6663, 0.3416, 0.9999], ["Si", 0.8382, 0.6733, 0.9987], ["Si", 0.8343, 0.1706, 0.9995], ["C", 0.1665, 0.6673, 0.0118], ["C", 0.3361, 0.001, 0.0134], ["C", 0.1673, 0.1641, 0.0123], ["C", 0.3332, 0.5, 0.0145], ["C", 0.4962, 0.8346, 0.0125], ["C", 0.5, 0.3363, 0.0145], ["C", 0.6678, 0.6692, 0.0122], ["C", 0.8327, 0.0023, 0.0141], ["C", 0.6665, 0.1708, 0.012], ["C", 0.8362, 0.5053, 0.0126], ["C", 0.0006, 0.8355, 0.0133], ["C", 0.0009, 0.3342, 0.013], ["Si", 0.1666, 0.6664, 0.0526], ["Si", 0.3344, 0.0001, 0.0531], ["Si", 0.1667, 0.1656, 0.0529], ["Si", 0.333, 0.4997, 0.0537], ["Si", 0.4985, 0.8338, 0.053], ["Si", 0.4997, 0.3337, 0.0537], ["Si", 0.6672, 0.6668, 0.0531], ["Si", 0.8336, 0.0007, 0.0536], ["Si", 0.6663, 0.1672, 0.0526], ["Si", 0.8341, 0.5013, 0.0528], ["Si", 0.9998, 0.8335, 0.0532], ["Si", 0.9998, 0.3333, 0.0531], ["C", 0.1667, 0.5, 0.0665], ["C", 0.3333, 0.8333, 0.0665], ["C", 0.1667, 1.0, 0.0665], ["C", 0.3333, 0.3333, 0.0665], ["C", 0.5, 0.6667, 0.0665], ["C", 0.5, 0.1667, 0.0665], ["C", 0.6667, 0.5, 0.0665], ["C", 0.8333, 0.8333, 0.0665], ["C", 0.6667, 1.0, 0.0665], ["C", 0.8333, 0.3333, 0.0665], ["C", 0.0, 0.6667, 0.0665], ["C", 0.0, 0.1667, 0.0665], ["Si", 0.1667, 0.5, 0.1065], ["Si", 0.3333, 0.8333, 0.1065], ["Si", 0.1667, 1.0, 0.1065], ["Si", 0.3333, 0.3333, 0.1065], ["Si", 0.5, 0.6667, 0.1065], ["Si", 0.5, 0.1667, 0.1065], ["Si", 0.6667, 0.5, 0.1065], ["Si", 0.8333, 0.8333, 0.1065], ["Si", 0.6667, 1.0, 0.1065], ["Si", 0.8333, 0.3333, 0.1065], ["Si", 0.0, 0.6667, 0.1065], ["Si", 0.0, 0.1667, 0.1065], ["C", 0.1667, 0.6667, 0.1199], ["C", 0.3333, 0.0, 0.1199], ["C", 0.1667, 0.1667, 0.1199], ["C", 0.3333, 0.5, 0.1199], ["C", 0.5, 0.8333, 0.1199], ["C", 0.5, 0.3333, 0.1199], ["C", 0.6667, 0.6667, 0.1199], ["C", 0.8333, 0.0, 0.1199], ["C", 0.6667, 0.1667, 0.1199], ["C", 0.8333, 0.5, 0.1199], ["C", 0.0, 0.8333, 0.1199], ["C", 0.0, 0.3333, 0.1199], ["Si", 0.1667, 0.6667, 0.1598], ["Si", 0.3333, 0.0, 0.1598], ["Si", 0.1667, 0.1667, 0.1598], ["Si", 0.3333, 0.5, 0.1598], ["Si", 0.5, 0.8333, 0.1598], ["Si", 0.5, 0.3333, 0.1598], ["Si", 0.6667, 0.6667, 0.1598], ["Si", 0.8333, 0.0, 0.1598], ["Si", 0.6667, 0.1667, 0.1598], ["Si", 0.8333, 0.5, 0.1598], ["Si", 0.0, 0.8333, 0.1598], ["Si", 0.0, 0.3333, 0.1598], ["C", 1.0, 0.5, 0.173], ["C", 0.1667, 0.8333, 0.173], ["C", 0.0, 0.0, 0.173], ["C", 0.1667, 0.3333, 0.173], ["C", 0.3333, 0.6667, 0.173], ["C", 0.3333, 0.1667, 0.173], ["C", 0.5, 0.5, 0.173], ["C", 0.6667, 0.8333, 0.173], ["C", 0.5, 1.0, 0.173], ["C", 0.6667, 0.3333, 0.173], ["C", 0.8333, 0.6667, 0.173], ["C", 0.8333, 0.1667, 0.173], ["Si", 1.0, 0.5, 0.2131], ["Si", 0.1667, 0.8333, 0.2131], ["Si", 0.0, 0.0, 0.2131], ["Si", 0.1667, 0.3333, 0.2131], ["Si", 0.3333, 0.6667, 0.2131], ["Si", 0.3333, 0.1667, 0.2131], ["Si", 0.5, 0.5, 0.2131], ["Si", 0.6667, 0.8333, 0.2131], ["Si", 0.5, 1.0, 0.2131], ["Si", 0.6667, 0.3333, 0.2131], ["Si", 0.8333, 0.6667, 0.2131], ["Si", 0.8333, 0.1667, 0.2131], ["C", 0.1667, 0.6667, 0.2264], ["C", 0.3333, 0.0, 0.2264], ["C", 0.1667, 0.1667, 0.2264], ["C", 0.3333, 0.5, 0.2264], ["C", 0.5, 0.8333, 0.2264], ["C", 0.5, 0.3333, 0.2264], ["C", 0.6667, 0.6667, 0.2264], ["C", 0.8333, 0.0, 0.2264], ["C", 0.6667, 0.1667, 0.2264], ["C", 0.8333, 0.5, 0.2264], ["C", 0.0, 0.8333, 0.2264], ["C", 0.0, 0.3333, 0.2264], ["H", 0.1667, 0.6667, 0.2491], ["H", 0.3333, 0.0, 0.2491], ["H", 0.1667, 0.1667, 0.2491], ["H", 0.3333, 0.5, 0.2491], ["H", 0.5, 0.8333, 0.2491], ["H", 0.5, 0.3333, 0.2491], ["H", 0.6667, 0.6667, 0.2491], ["H", 0.8333, 0.0, 0.2491], ["H", 0.6667, 0.1667, 0.2491], ["H", 0.8333, 0.5, 0.2491], ["H", 0.0, 0.8333, 0.2491], ["H", 0.0, 0.3333, 0.2491], ["O", 0.3514, 0.4876, 0.9188], ["O", 0.9803, 0.0123, 0.7603], ["Ga", 0.0159, 0.1808, 0.9478], ["O", 0.8312, 0.042, 0.718], ["Ga", 0.9534, 0.22, 0.7998], ["N", 0.8463, 0.6935, 0.9607], ["N", 0.0209, 0.1444, 0.6617], ["Ga", 0.2985, 0.2779, 0.798], ["O", 0.9901, 0.4863, 0.9646], ["N", 0.9541, 0.2468, 0.7612], ["Si", 0.6023, 0.2141, 0.7382], ["N", 0.6685, 0.992, 0.6576], ["O", 0.9843, 0.0892, 0.8559], ["Ga", 0.3178, 0.022, 0.6369], ["Si", 0.0523, 0.9214, 0.7465], ["Ga", 0.5209, 0.7953, 0.6395], ["O", 0.1185, 0.4426, 0.6572], ["O", 0.6909, 0.68, 0.9153], ["O", 0.3436, 0.3515, 0.7636], ["Ga", 0.1016, 0.7375, 0.8814], ["O", 0.9648, 0.9638, 0.614], ["Ga", 0.7909, 0.5122, 0.8522], ["O", 0.5028, 0.9587, 0.8858], ["O", 0.7613, 0.3326, 0.7484], ["O", 0.8231, 0.4556, 0.9195], ["N", 0.5161, 0.0158, 0.9593], ["O", 0.0359, 0.1065, 0.9128], ["Ga", 0.5047, 0.3611, 0.8531], ["O", 0.4133, 0.8174, 0.8374], ["O", 0.6025, 0.1166, 0.712], ["O", 0.9757, 0.9916, 0.9644], ["O", 0.3759, 0.1724, 0.9668], ["O", 0.3023, 0.1768, 0.6959], ["O", 0.1462, 0.3162, 0.6138], ["Ga", 0.3031, 0.2375, 0.733], ["O", 0.1587, 0.6234, 0.8173], ["O", 0.5048, 0.1091, 0.764], ["N", 0.0407, 0.8598, 0.901], ["O", 0.4812, 0.1201, 0.6601], ["O", 0.0924, 0.6635, 0.9226], ["Si", 0.1446, 0.3053, 0.6481], ["O", 0.0339, 0.9114, 0.7129], ["Ga", 0.6386, 0.14, 0.6355], ["Ga", 0.7493, 0.4673, 0.6413], ["O", 0.323, 0.1596, 0.6137], ["O", 0.8503, 0.6599, 0.6186], ["O", 0.4835, 0.4992, 0.966], ["Ga", 0.1043, 0.0642, 0.687], ["N", 0.8007, 0.1854, 0.8762], ["Si", 0.6488, 0.6915, 0.8817], ["N", 0.1811, 0.3357, 0.9644], ["Ga", 0.7865, 0.8229, 0.9429], ["O", 0.2266, 0.1533, 0.874], ["Ga", 0.0072, 0.5053, 0.6841], ["Ga", 0.4913, 0.2571, 0.685], ["O", 0.7654, 0.8597, 0.8703], ["Ga", 0.7382, 0.1992, 0.8356], ["Si", 0.4745, 0.495, 0.6494], ["Si", 0.3331, 0.4868, 0.9524], ["O", 0.1153, 0.2006, 0.721], ["O", 0.5178, 0.6518, 0.6616], ["Ga", 0.9679, 0.3684, 0.8666], ["O", 0.1749, 0.848, 0.6128], ["Ga", 0.043, 0.7926, 0.9385], ["O", 0.3408, 0.3413, 0.8373], ["Si", 0.4301, 0.8026, 0.8713], ["O", 0.1766, 0.8603, 0.9663], ["Ga", 0.7241, 0.5127, 0.9418], ["Si", 0.348, 0.0378, 0.7796], ["Si", 0.4317, 0.1102, 0.941], ["Si", 0.2607, 0.7947, 0.824], ["Ga", 0.233, 0.5071, 0.8952], ["N", 0.3288, 0.677, 0.6198], ["O", 0.3123, 0.3689, 0.6574], ["N", 0.6322, 0.285, 0.853], ["Si", 0.9348, 0.3875, 0.7492], ["O", 0.4819, 0.9951, 0.6138], ["O", 0.2337, 0.0286, 0.7539], ["O", 0.5556, 0.2102, 0.9186], ["N", 0.8334, 0.1572, 0.9628], ["Si", 0.1634, 0.5918, 0.6366], ["O", 0.1435, 0.9517, 0.6586], ["Ga", 0.6164, 0.1633, 0.8868], ["O", 0.1231, 0.6701, 0.6618], ["O", 0.659, 0.8558, 0.9668], ["Si", 0.6769, 0.0133, 0.95], ["N", 0.9315, 0.3523, 0.8243], ["O", 0.7353, 0.9659, 0.9216], ["O", 0.1797, 0.8393, 0.8476], ["O", 0.4983, 0.6969, 0.8779], ["O", 0.6719, 0.8421, 0.6141], ["O", 0.0293, 0.5213, 0.6138], ["O", 0.1158, 0.2132, 0.8147], ["O", 0.7727, 0.0651, 0.8161], ["Si", 0.9824, 0.4954, 0.9302], ["O", 0.5054, 0.5022, 0.6154], ["Ga", 0.8307, 0.9444, 0.8337], ["O", 0.963, 0.5425, 0.8701], ["Ga", 0.8597, 0.053, 0.8887], ["N", 0.6432, 0.5496, 0.8643], ["O", 0.6587, 0.3632, 0.9664], ["O", 0.8229, 0.1542, 0.6137], ["O", 0.2987, 0.8829, 0.7941], ["O", 0.5779, 0.4357, 0.6635], ["Ga", 0.8864, 0.7216, 0.7956], ["Ga", 0.7005, 0.0422, 0.6954], ["Ga", 0.0157, 0.8343, 0.632], ["O", 0.3511, 0.1428, 0.8041], ["O", 0.825, 0.4285, 0.6717], ["O", 0.5247, 0.2996, 0.7243], ["O", 0.0446, 0.4042, 0.9131], ["O", 0.8046, 0.8182, 0.8078], ["N", 0.6802, 0.3156, 0.6166], ["N", 0.8697, 0.5713, 0.816], ["Ga", 0.8547, 0.036, 0.6385], ["O", 0.3326, 0.6323, 0.965], ["O", 0.9908, 0.7731, 0.7638], ["Si", 0.1511, 0.0437, 0.9013], ["O", 0.0016, 0.5085, 0.7737], ["Si", 0.1601, 0.2275, 0.8507], ["Si", 0.9908, 0.5182, 0.8077], ["Si", 0.9662, 0.1279, 0.7395], ["O", 0.0138, 0.4504, 0.7193], ["O", 0.1482, 0.3665, 0.8661], ["O", 0.2644, 0.6874, 0.8835], ["O", 0.285, 0.0611, 0.9211]]}, "definitions": "The barrier for holes is the channel's valence edge less the insulator's, and that for electrons is the insulator's conduction edge less the channel's. By our own rule, the glass's valence edge passes over one filled level for every 20 anions, which in oxides usually puts it 0.2 to 0.7 eV under the highest, and with nitrogen can put it further. Its conduction edge passes over up to as many empty levels that are spread over fewer than ten atoms.", "run_times": ["r²SCAN and HSE06 on the channel's crystal (8 atoms): 8 s on 16 vCPUs (Intel Xeon).", "melt, quench and vibrations of the glass with PET-MAD, 6 runs (122 atoms): 2,170 to 2,430 s each on 4 vCPUs (AMD EPYC).", "r²SCAN relaxation of the glass in the DFT code, 6 runs (122 atoms): 213 to 1,553 s each on 16 vCPUs (AMD EPYC, Intel Xeon).", "levels of the glass in the DFT code, once with HSE06 and twice with dielectric-dependent PBE0, 6 runs (122 atoms): 435 to 657 s each on 16 vCPUs (AMD EPYC, Intel Xeon).", "melt and quench of the insulator on the channel with PET-MAD, 10 runs (294 atoms): 755 to 1,764 s each on 16 vCPUs (AMD EPYC, Intel Xeon).", "r²SCAN relaxation of the stack in the DFT code, 10 runs (390 atoms): 219 to 410 s each on 16 vCPUs (AMD EPYC, Intel Xeon)."]}